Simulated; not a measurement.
{"material": "amorphous Sb₃₆Ga₂₂Te₄₂", "family": "selector and phase-change alloys", "design": {"base": "Te", "second": "Ga", "second_percent": 22, "third": "Sb", "third_percent": 36, "fourth": null, "fourth_percent": 0}, "nominal_atomic_percent": {"Ga": 22.0, "Sb": 36.0, "Te": 42.0}, "method": "One cell of this glass, which learned potentials quenched from the melt and DFT then relaxed. One cell's values scatter about the glass's. The melts were cooled under a load, which was chosen to bring six trial glasses near their measured densities. So fast a quench leaves more disorder than a real glass has, and the composition may really crystallise or unmix. The cells were relaxed in r²SCAN+rVV10 at one k-point, without spin, first by VASP and then more tightly by our DFT code, which moved this cell's atoms by up to 0.05 Å. The density, the neighbours, the spectrum and HSE06's levels are our DFT code's, of the cells as it left them. The moduli, the formation energy and any dielectric constant are VASP's, of the cells as VASP had left them. A cell counts as relaxed if no force is over 0.15 eV/Å. A learned potential proposes how the ions follow a strain or a field, and directions in which it slides are pinned. That can leave one cell's modulus a fifth too high. The moduli are Voigt's averages, an upper bound. Neighbours are counted within 0.4 Å of the sum of their covalent radii but not across four-membered rings, and their means are over the atoms. The mean bond length averages each kind of bond's median. The formation energy is from the elements' crystals and molecules, whose runs had their own cutoff and k-meshes, with no correction. The electrons' responses are plain r²SCAN's. The spectrum is our DFT code's, of independent electrons on a 2×2×2 mesh, with the empty bands raised by HSE06's shift. Tauc's line is fitted where α is 100,000 to 400,000 per cm. The index is at 1550 nm, from that spectrum alone. The index leaves out the defects' absorption, below the Tauc gap or under 0.25 eV in r²SCAN. From that cut up to the foot of the range of Tauc's fit, or to 0.2 eV above the cut if that is higher, ε₂ is capped by a curve of Tauc's form, (1 − cut/E)², which is scaled to meet the spectrum there, so that ε₂ falls to zero with no step. That shape is a choice. The cut, and the share of ε₂ that the cap keeps, are the whole glass's. A nearly gapless cell's index can be a fifth from the others'. In plain r²SCAN this cell's gap is 0.37 eV at Γ, but 0.17 eV on the spectrum's mesh, so a gap at Γ overstates its band gap.", "check_against_measurements": {"summary": "Against measurements on chalcogenide films and glasses, this method's mean error, and its root-mean-square error in a change, were: density 3% low and 4% (32 cases, and 1 with no value); Young's modulus 14% low and 20% (32 cases); index 7% high and 11% (18 cases); dielectric constant κ 4% high and 24% (8 cases, and 2 with no value); Tauc gap 22% low and 29% (27 cases). Over amorphous materials of all sorts, they were 1% high and 2% for 50 bond lengths, and 1% high and 13% for 53 coordination numbers. Between like materials the Tauc gap did no better than predicting no change. There were too few cases to judge dielectric constant κ. No formation energy or thermal conductivity was compared. The check didn't have the cap on the spectrum, or our DFT code's relaxation, spectra and levels, so the errors with those are untested.", "properties": {"density": {"bar": "met", "least_change_taken_as_resolved": "10%"}, "Young's modulus": {"bar": "missed, with an error in a change of 20%, against a bar of 13% and 44% for predicting no change", "least_change_taken_as_resolved": "22%"}, "refractive index": {"bar": "missed, with an error in a change of 11%, against a bar of 3.5% and 22% for predicting no change", "least_change_taken_as_resolved": "13%"}, "mean bond length": {"bar": "missed, with an error in a change of 2.7% among films, against a bar of 2% and 22% for predicting no change", "least_change_taken_as_resolved": "4%"}, "mean coordination number": {"bar": "missed, with an error in a change of 13% (15% among films), against a bar of 10% and 69% for predicting no change", "least_change_taken_as_resolved": "17%"}}, "failed": {"Tauc gap, between like materials": "an error in a change of 29%, against a bar of 9% and 24% for predicting no change"}}, "atoms_in_the_cell": {"Ga": 22, "Sb": 36, "Te": 42}, "density_g_per_cm3": 5.759, "youngs_modulus_gpa": null, "mean_coordination": 3.16, "mean_bond_length_angstrom": 2.777, "formation_energy_ev_per_atom": -0.099, "refractive_index": null, "tauc_gap_ev": 0.648, "bulk_modulus_gpa": null, "shear_modulus_gpa": null, "hse06_gap_between_levels_at_gamma_ev": 0.502, "failures": ["It gave no response to a field. As VASP had left it, its gap in r²SCAN is under 0.25 eV on the spectrum's finer mesh, which is too narrow for a finite field, and its response is left out."], "structure_from_the_learned_potential": {"cubic_cell_side_angstrom": 14.667, "positions_angstrom": {"Ga": [[5.255, 4.0, 8.952], [6.544, 5.72, 14.209], [12.447, 5.832, 7.254], [13.813, 0.268, 13.595], [11.381, 1.676, 2.667], [6.355, 7.149, 11.009], [2.638, 0.951, 6.835], [9.017, 4.989, 9.366], [13.851, 0.013, 9.509], [8.575, 6.919, 5.822], [12.229, 8.613, 5.582], [7.507, 9.47, 0.135], [2.905, 4.866, 12.263], [11.961, 8.332, 14.093], [8.348, 3.043, 4.524], [8.499, 11.222, 10.939], [2.433, 7.791, 9.231], [2.899, 2.01, 0.816], [14.405, 11.506, 3.444], [9.74, 10.005, 8.313], [3.609, 12.027, 7.787], [3.138, 10.508, 4.801]], "Sb": [[11.369, 9.74, 1.625], [12.655, 4.274, 13.216], [5.082, 11.82, 12.094], [1.8, 2.699, 9.507], [14.032, 5.112, 3.453], [13.922, 2.152, 3.355], [11.427, 0.772, 0.003], [4.76, 12.745, 0.205], [1.264, 8.585, 0.918], [6.0, 9.491, 6.922], [13.688, 12.318, 12.864], [10.186, 7.96, 12.019], [6.043, 7.284, 2.95], [3.957, 2.262, 3.256], [10.955, 13.945, 3.831], [7.562, 0.735, 10.541], [9.548, 0.064, 6.262], [13.638, 13.497, 5.045], [9.454, 11.284, 0.217], [7.987, 0.657, 1.131], [12.884, 11.848, 7.26], [6.768, 2.012, 13.197], [10.342, 1.335, 10.944], [3.099, 6.31, 1.205], [10.112, 2.922, 13.347], [5.733, 0.005, 2.784], [2.663, 13.709, 11.544], [14.402, 7.404, 13.437], [10.785, 13.614, 12.591], [7.034, 9.438, 12.147], [8.625, 12.758, 2.501], [4.271, 0.584, 13.627], [1.122, 7.919, 6.837], [12.453, 6.315, 11.153], [9.225, 3.068, 2.061], [2.947, 9.726, 13.454]], "Te": [[0.553, 0.611, 1.22], [10.627, 2.644, 5.93], [7.588, 3.045, 8.335], [11.053, 10.396, 10.649], [2.219, 11.421, 2.62], [3.983, 14.408, 8.74], [12.922, 12.055, 1.277], [6.848, 0.953, 5.271], [4.491, 3.024, 11.281], [2.621, 14.661, 4.468], [11.009, 6.271, 5.033], [5.239, 11.922, 5.641], [0.272, 12.415, 10.132], [0.037, 1.458, 7.473], [4.447, 6.938, 12.931], [8.295, 7.053, 1.002], [7.821, 11.799, 8.488], [0.076, 4.997, 6.368], [1.152, 5.354, 10.335], [1.839, 12.406, 14.047], [12.185, 5.934, 0.788], [11.467, 13.868, 8.699], [8.702, 7.508, 8.409], [10.58, 10.654, 5.866], [11.571, 4.28, 9.186], [13.113, 8.263, 8.115], [3.963, 8.06, 5.321], [7.862, 9.031, 4.412], [6.822, 5.105, 5.237], [2.187, 5.292, 3.632], [14.073, 1.798, 11.442], [7.778, 13.213, 12.516], [5.243, 9.716, 1.425], [4.992, 6.618, 8.832], [3.417, 3.504, 7.128], [14.112, 8.878, 3.847], [5.735, 3.785, 0.993], [1.4, 11.055, 6.731], [1.634, 4.182, 14.469], [1.051, 9.045, 11.368], [4.258, 10.058, 9.372], [8.004, 5.243, 11.891]]}}, "structure_relaxed_by_dft": {"cubic_cell_side_angstrom": 14.815, "positions_angstrom": {"Ga": [[5.185, 4.038, 9.106], [6.652, 5.338, 14.381], [12.579, 6.017, 7.246], [13.803, 0.262, 13.743], [11.533, 1.686, 3.33], [6.324, 7.137, 11.205], [2.723, 0.886, 6.969], [9.027, 5.176, 9.448], [13.972, 14.797, 9.602], [8.758, 7.194, 5.873], [12.449, 8.797, 5.646], [7.618, 9.214, 0.056], [2.874, 4.889, 12.274], [12.101, 8.532, 14.128], [8.494, 3.07, 4.507], [8.535, 11.262, 10.979], [2.731, 8.359, 9.329], [2.769, 2.004, 0.921], [14.5, 11.612, 3.464], [9.852, 10.12, 8.363], [3.753, 12.121, 7.881], [3.19, 10.666, 4.764]], "Sb": [[11.434, 9.872, 1.566], [12.733, 4.345, 13.204], [5.363, 12.071, 12.499], [1.664, 2.658, 9.636], [14.186, 5.142, 3.502], [14.196, 2.157, 3.501], [11.32, 0.662, 14.735], [5.288, 12.354, 0.621], [1.265, 8.626, 0.785], [6.154, 9.618, 6.749], [13.928, 12.406, 12.933], [10.295, 8.065, 12.068], [6.38, 6.814, 2.953], [3.798, 2.347, 3.38], [11.027, 13.918, 3.914], [7.398, 0.774, 10.997], [9.767, 0.099, 6.387], [13.7, 13.659, 5.039], [9.454, 11.162, 14.793], [7.973, 0.786, 1.067], [13.04, 12.021, 7.33], [6.549, 2.076, 13.48], [10.135, 1.662, 10.836], [3.052, 6.365, 1.19], [10.209, 3.005, 13.415], [5.735, 0.261, 2.898], [2.941, 13.884, 12.146], [14.506, 7.399, 13.548], [11.059, 14.148, 12.231], [7.002, 9.492, 12.25], [7.952, 12.705, 1.835], [4.417, 0.356, 14.327], [1.353, 8.2, 6.994], [12.568, 6.438, 11.174], [9.536, 3.0, 2.084], [2.981, 9.698, 13.476]], "Te": [[0.443, 0.671, 1.24], [10.802, 2.706, 5.94], [7.571, 3.273, 8.354], [11.127, 10.476, 10.696], [2.192, 11.633, 2.644], [4.037, 14.487, 8.865], [13.006, 12.17, 1.305], [6.988, 1.044, 5.315], [4.392, 2.937, 11.391], [2.745, 14.678, 4.623], [11.141, 6.516, 5.043], [5.275, 12.094, 5.637], [0.299, 12.599, 10.283], [0.061, 1.393, 7.558], [4.494, 6.817, 13.137], [8.567, 6.904, 1.074], [7.958, 11.94, 8.524], [14.745, 4.983, 6.284], [1.076, 5.326, 10.399], [1.671, 12.299, 14.167], [12.337, 6.096, 0.579], [11.555, 14.023, 8.699], [8.674, 7.718, 8.448], [10.772, 10.814, 5.971], [11.618, 4.543, 9.216], [13.35, 8.399, 8.155], [4.016, 8.222, 5.306], [7.943, 9.203, 4.416], [7.083, 5.24, 5.308], [2.148, 5.468, 3.662], [14.002, 1.755, 11.525], [8.323, 13.372, 12.573], [5.275, 9.488, 1.22], [4.974, 6.689, 9.005], [3.316, 3.481, 7.299], [14.237, 8.997, 3.842], [5.81, 4.131, 1.809], [1.509, 11.109, 6.812], [1.678, 4.238, 14.582], [1.114, 9.066, 11.36], [4.568, 10.309, 9.547], [8.146, 5.335, 11.951]]}}, "structure_as_vasp_had_left_it": {"cubic_cell_side_angstrom": 14.821, "positions_angstrom": {"Ga": [[5.189, 4.035, 9.102], [6.654, 5.3, 14.386], [12.581, 6.021, 7.251], [13.805, 0.253, 13.754], [11.536, 1.699, 3.34], [6.333, 7.137, 11.206], [2.724, 0.873, 6.974], [9.036, 5.179, 9.449], [13.98, 14.805, 9.615], [8.758, 7.203, 5.874], [12.451, 8.804, 5.648], [7.608, 9.212, 0.06], [2.875, 4.89, 12.275], [12.105, 8.533, 14.141], [8.493, 3.081, 4.51], [8.539, 11.269, 10.986], [2.72, 8.337, 9.325], [2.777, 1.992, 0.914], [14.507, 11.62, 3.464], [9.865, 10.131, 8.369], [3.753, 12.122, 7.884], [3.193, 10.666, 4.766]], "Sb": [[11.429, 9.876, 1.577], [12.744, 4.348, 13.221], [5.345, 12.065, 12.467], [1.675, 2.659, 9.636], [14.186, 5.161, 3.502], [14.207, 2.167, 3.51], [11.32, 0.659, 14.76], [5.273, 12.385, 0.595], [1.265, 8.634, 0.79], [6.155, 9.619, 6.762], [13.937, 12.397, 12.948], [10.286, 8.07, 12.076], [6.371, 6.837, 2.958], [3.794, 2.346, 3.383], [11.026, 13.93, 3.91], [7.409, 0.79, 10.992], [9.768, 0.103, 6.394], [13.711, 13.678, 5.034], [9.45, 11.163, 14.791], [7.981, 0.794, 1.07], [13.056, 12.03, 7.331], [6.57, 2.091, 13.493], [10.157, 1.663, 10.845], [3.061, 6.365, 1.182], [10.211, 3.006, 13.431], [5.735, 0.253, 2.896], [2.913, 13.897, 12.109], [14.517, 7.403, 13.543], [11.058, 14.144, 12.251], [7.003, 9.494, 12.254], [7.936, 12.704, 1.832], [4.423, 0.353, 14.299], [1.343, 8.187, 6.978], [12.577, 6.446, 11.183], [9.54, 3.022, 2.085], [2.996, 9.702, 13.481]], "Te": [[0.441, 0.67, 1.245], [10.805, 2.716, 5.947], [7.581, 3.265, 8.364], [11.137, 10.488, 10.707], [2.196, 11.631, 2.639], [4.046, 14.487, 8.88], [13.008, 12.178, 1.3], [6.99, 1.044, 5.317], [4.398, 2.937, 11.391], [2.751, 14.66, 4.63], [11.144, 6.518, 5.041], [5.277, 12.1, 5.639], [0.313, 12.604, 10.289], [0.062, 1.389, 7.558], [4.503, 6.811, 13.144], [8.565, 6.898, 1.074], [7.958, 11.944, 8.527], [14.76, 4.997, 6.292], [1.079, 5.334, 10.395], [1.683, 12.308, 14.174], [12.338, 6.098, 0.595], [11.562, 14.029, 8.711], [8.683, 7.726, 8.454], [10.775, 10.827, 5.97], [11.629, 4.539, 9.221], [13.354, 8.406, 8.161], [4.015, 8.218, 5.303], [7.948, 9.217, 4.417], [7.077, 5.249, 5.319], [2.153, 5.458, 3.658], [14.018, 1.76, 11.542], [8.31, 13.38, 12.581], [5.259, 9.492, 1.222], [4.981, 6.687, 9.001], [3.322, 3.475, 7.291], [14.24, 8.999, 3.84], [5.803, 4.13, 1.839], [1.507, 11.111, 6.812], [1.677, 4.229, 14.581], [1.112, 9.071, 11.365], [4.561, 10.302, 9.55], [8.176, 5.351, 11.958]]}}, "notes_on_the_results": {"why_null": "Values of refractive_index that aren't known to be sound are left out. Values of youngs_modulus_gpa, bulk_modulus_gpa and shear_modulus_gpa that aren't known to be sound are left out."}, "run_times": ["melt and quench on a learned NEP in LAMMPS, and an anneal on PET-MAD-S 1.6, 6 runs (100 atoms): 1,023 to 1,091 s each on 4 vCPUs (AMD EPYC).", "r²SCAN+rVV10 relaxation in our DFT code, 6 runs (100 atoms): 53 to 238 s each on 8 vCPUs (AMD EPYC, Intel Xeon).", "r²SCAN optical spectrum and HSE06 levels in our DFT code, 6 runs (100 atoms): 119 to 221 s each on 16 vCPUs (AMD EPYC, Intel Xeon)."]}